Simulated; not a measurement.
{"formula": "SrMnO3", "space_group": "P6_3/mmc", "property": "magnetocrystalline anisotropy and orbital moments", "method": {"name": "r²SCAN with spin–orbit coupling, in the projected form, by second variation", "program": "dft", "known_error": "On insulators with first-row d³ or high-spin d⁵ ions in our tests, it missed the measured anisotropy by up to 0.35 meV per magnetic atom. On eight of those in the DFT code, second variation missed by up to 0.13 meV, which was half of that crystal's measured value, and gave the wrong sign for one with a tiny anisotropy. r²SCAN has no unique form for spins that can tilt. On 60 random magnets with small cells, in the DFT code but with older PAW data and coarser k-meshes, the spin–orbit part in its multicollinear form, which we trust less, differed from the projected form's by a median of 21%, and had the other sign for 6. In the projected form, second variation came within 10% of self-consistent runs for 56 of the 58 of those that had both."}, "notes": ["Spin–orbit coupling is added to the collinear state by second variation. In r²SCAN the spin moments within atomic spheres are Mn ±2.39 μB. This calculation leaves out the U, so its moments and gap differ from the ground state's. Without spin–orbit coupling, and on a rough k-mesh, the gap is about 2.4 eV.", "The anisotropy is for 0 K, and includes the dipolar energy. We haven't tested the orbital moments against measurements.", "The remaining notes are on the crystal's structure and ground state.", "In our tests on oxides, the gap in r²SCAN with a U missed measured ones by 0.5 eV on average, and was about as often too wide as too narrow.", "r²SCAN+U can choose the wrong magnetic order, or give one to a crystal that really has none."], "caution": "Some of these results are doubtful; see the notes after them.", "structure": {"cell": {"a": 5.448, "c": 9.077}, "sites": [["Sr", "2a", 0, 0, 0], ["Sr", "2c", "1/3", "2/3", 0.25], ["Mn", "4f", "1/3", "2/3", 0.6131], ["O", "6g", 0.5, 0, 0], ["O", "6h", 0.8189, 0.6378, 0.25]], "relaxed_in": "r²SCAN+U (U = 1.7 eV on Mn)", "starting_structure": "a measured one from the Crystallography Open Database"}, "values": {"anisotropy_constant_MJ_per_m3": -0.18, "anisotropy_energy_meV_per_magnetic_atom": -0.066, "easy_plane_at_right_angles_to": "c", "direction_is_clear_of_the_known_error": false, "orbital_moments_μB": {"spins along c": {"Mn": -0.012}, "spins along a": {"Mn": -0.013}}}, "ground_state": {"method": "r²SCAN+U", "program": "dft", "energy_above_hull_meV_per_atom": 0, "magnetic_order": "antiferromagnetic"}, "notes_on_the_results": {"notes": ["In the calculated order, spins are opposed in all of the Mn–Mn pairs at 2.49 Å. The real crystal's pattern can be another.", "The spins come out lying in the plane at right angles to c. Along c they cost 0.066 meV per magnetic atom more, so K = −0.180 MJ/m³, to within about 0.003 from the k-points and their smearing. In our tests on insulators semilocal functionals have missed by as much as this K, so which direction is easiest is in some doubt.", "In meV per magnetic atom, the energy along a less that along c is made of −0.0330 from spin–orbit coupling in second variation and −0.0327 from the dipolar fields between the atoms (without a sample's shape). Half the change in each element's spin–orbit energy is Sr +0.0006, Mn −0.0334, O −0.0004. That splits what two elements cause together equally between them, and would add up to the first part if second order were exact.", "Orbital moments are means over a site's atoms, projected on orthogonalised (Löwdin) atomic orbitals, in second variation, and positive where parallel to the atom's spin.", "The dipolar part is summed over the spin density of the run without spin–orbit coupling. It leaves out each atom's field on itself, taking an atom to be all the points that lie nearest to it. With touching spheres as the atoms, it would be −0.0350 meV per magnetic atom, in place of −0.0327.", "In its projected form, r²SCAN sees the spin density only along the direction that is being tested, so a tilt of the spins away from that direction has no exchange field.", "The finest k-mesh has 600 points, with a smearing of 0.05 eV. The directions are compared by their free energies at that smearing. The PAW data and the cutoff, of 594 eV, are the defaults of the DFT code."]}, "run_times": {"this_property": ["r²SCAN single point (20 atoms, 75 k-points, spin-polarised): 22 s on 4 vCPUs (Intel Xeon).", "NumPy and SciPy, dipolar sum over the spin density: 18 s on 4 vCPUs (Intel Xeon).", "r²SCAN single point with force-theorem magnetic anisotropy, continued from the converged state (20 atoms, 75 k-points, 600-point k-mesh for the non-self-consistent bands, spin-polarised): 3.5 min on 4 vCPUs (Intel Xeon).", "Together these used 17 vCPU-minutes."]}}